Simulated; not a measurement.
{"formula": "CoGe2", "space_group": "C2/m", "property": "optical response and colour of a metal", "method": {"name": "r²SCAN", "program": "dft", "known_error": "In our tests on 21 metals, its reflectance near 633 nm missed the measured one by 4 percentage points in the median, but by 19 to 28 in copper, TiN and AuAl₂, and in an earlier test by 38 in VN."}, "notes": ["The spectrum is that of independent particles, without local fields or spin–orbit coupling. The free electrons' damping isn't calculated, but taken as 0.1 eV. The transitions between bands are smeared by 0.1 eV, and their lifetimes, which would smooth peaks and dips, are left out.", "A reflectance is a flat surface's at normal incidence, and the colour is that of its mirror reflection in daylight. They and ε are means over polarisations. The film is free-standing and has that mean ε, and the sunlight is AM1.5G. The sphere is far smaller than the wavelength, and a value for a range is a mean over photon energy.", "The lowest plasmon is taken as the first energy at which ε₁ rises through zero with an ε₂ under 2, or under 5 if that zero is sharp. The strongest peak of energy loss can lie far higher. Over 8 eV ε₁ often grazes zero, so the plasmon can be many eV wide, and another zero could have counted. Its energy hasn't been tested against measurement.", "The remaining notes are on the crystal's structure and ground state.", "r²SCAN puts the magnetic metals Cr, Fe and Co too low in energy beside many of their compounds, so one that has been made can seem unstable, most of all where that element is among its competing phases."], "caution": "The crystal's structure or ground state is in some doubt; see the notes after the results.", "structure": {"cell": {"a": 8.32, "b": 3.394, "c": 7.014, "beta": 120.23}, "sites": [["Co", "4i", 0.1515, 0, 0.1915], ["Ge", "4i", 0.165, 0, 0.5588], ["Ge", "4i", 0.4041, 0, 0.1072]], "relaxed_in": "r²SCAN", "starting_structure": "a calculated one from the Alexandria database"}, "values": {"unscreened_plasma_energy_of_free_electrons_eV": 3.85, "least_unscreened_plasma_energy_over_polarisations_eV": 2.65, "polarisation_of_plasmon_and_onset": "in the direction in which the crystal conducts best", "lowest_plasmon_eV": 19.43, "interband_onset_eV": null, "reflectance_percent": {"450 nm": 50, "550 nm": 52, "633 nm": 52, "650 nm": 51}, "permittivity_at_633_nm": {"ε1": 14, "ε2": 24}, "interband_ε2": {"0.5 eV": 33, "0.75 eV": 24, "1 eV": 21, "1.25 eV": 19, "1.5 eV": 21, "2 eV": 25, "3 eV": 23, "5 eV": 15}, "colour_CIELAB": {"L*": 77, "a*": 0, "b*": 2, "C*": 2}, "sunlight_absorbed_by_an_opaque_piece_percent": 47, "daylight_through_a_10_nm_film_percent": 18, "width_of_hyperbolic_range_eV": 0.0, "absorption_of_a_small_sphere_in_water_um2_per_um3": {"400 to 700 nm": 8.4, "700 to 1350 nm": 4.1}, "mean_interband_ε2_from_800_to_2500_nm": 23}, "ground_state": {"method": "r²SCAN", "program": "dft", "energy_above_hull_meV_per_atom": 115, "magnetic_order": "none"}, "notes_on_the_results": {"notes": ["The free electrons' plasma energy is 3.85 eV (4.7 along b, 3.9 at 8° from c and 2.7 nearly perpendicular to the bc plane). The plasmon is given for light polarised in the direction in which the crystal conducts best. That polarisation's ε₁ first rises through zero at 1.14 eV, but with an ε₂ of 22 that is too damped to count as a plasmon. The lowest zero that is sharp, or has little loss, is the plasmon at 19.43 eV.", "Up to 8 eV, the mean ε₂ of the transitions between bands has local peaks of 25 at 2.1 eV and 25 at 3.6 eV. For light polarised in the direction in which the crystal conducts best, the ε₂ of the transitions between bands is already over 1 at 0.3 eV, the lowest energy that is looked at, so no onset is given. A clear window, in which it stays under 1 just above the plasmon, is looked for only where the plasmon lies under 5 eV.", "At 633 nm, depending on the polarisation, the reflectance runs from 49 to 56%, a contrast of 7 points.", "The absorption of a small sphere of it in water has no strong, clear peak between 0.5 and 5 eV, but rises to 33 μm² per μm³ by 5 eV. The sphere's plasmon needs ε₁ near −3.5 and a small ε₂.", "From 0.38 eV to 1.13 eV, ε₁ is negative for one polarisation and positive for another, and that is the widest of several such stretches. But to count as hyperbolic it has to be larger in size than ε₂ in both, and no such range is 0.05 eV wide. Within that stretch it comes nearest at 0.80 eV, where ε is −17 + 29i along b and 17 + 29i nearly perpendicular to the bc plane.", "The remaining notes are on the crystal's structure and ground state.", "Another structure of this formula, one from the Materials Project in space group Cmce, lies 55 meV per atom below the crystal."]}, "run_times": {"this_property": ["r²SCAN single point with independent-particle optics (6 atoms, 756 k-points, 37 empty bands, k·p interpolation between the k-points): 10 min on 4 vCPUs (AMD EPYC)."]}}